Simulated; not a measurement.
{"material": "Ru(0001) on BeO(10−10) (wurtzite structure)", "family": "metal films on oxides and halides", "design": {"metal": "Ru(0001)", "substrate": "BeO(10-10)"}, "interface": "Ru(0001) on BeO(10−10) (wurtzite structure)", "metal_structure": "hcp", "model": "A clean film on a clean face, at 0 K. It is strained to a common cell with at least six of its atoms to a layer, and never to a smaller one or a multiple of that, even where the two lattices match, so it usually meets the face at many different sites. The work of adhesion is the work to part them, or twice the metal's surface energy if that is less. The contact angle follows from it by the Young–Dupré equation.", "method": "r²SCAN+rVV10 with PAW at 450 eV, in the DFT code. The learned potential PET-MAD searched for the face's reconstruction and the film's placing, and DFT relaxed the lowest that it found, with the ceramic's lower half held and the film's outer layers rigid. There is no dipole correction. Each material's crystal and surface energy, and an insulator's band edges, were calculated once beforehand, and aren't among this design's timed runs.", "check_against_measurements": {"summary": "The work of adhesion was compared with published wetting, mostly read at second hand (Harding 1970, Ogino 1973, Li 1992, Gladkikh 2015, and others). Nearly all is of liquid drops, whose works were divided by 0.78, the median ratio of the liquids' measured tensions to the calculated surface energies. On 46 pairs, changes were 0.73 J/m² off, against 0.84 for predicting none, but changes of substrate alone were no better than predicting none, and Fe, Co and Ni on silica came out about 1 J/m² too low. So the least change is supported only for a change of metal. A single contact angle, fitted to all pairs, does better, at 0.60. Pairs that reacted in the laboratory were left out, though some are allowed here, such as Ti on MgO. The angle was not scored, and the height and the barrier are unchecked. Three pairs that were found later, on Y₂O₃ and BaTiO₃, were missed by 0.4 to 0.6 J/m², and leave those figures nearly as they are. Only 16 of the listed crystals were compared, so the rest are unchecked, as are films of Sb, Bi and compounds.", "properties": {"work of adhesion": {"bar": "missed, with an error in a change of 0.73 J/m² where at most 0.45 was allowed, and 73% of signs right where 80% were needed", "least_change_taken_as_resolved": "0.8 J/m²"}}, "failed": {"a work of adhesion's change between two substrates": "an error in a change of 0.68 J/m², against a bar of 0.45 and 0.60 for predicting no change"}}, "known_limit": "The work to part is the strained film's, while the metal's surface energy is the unstrained one. The contact angle, the cap on the work of adhesion and any interface energy therefore mix the two, and may be biased where the strain changes the film's area by over 5%, as it does in this cell. The size of that bias wasn't calculated.", "work_of_adhesion_J_per_m2": 0.82, "work_to_part_J_per_m2": 0.82, "work_to_part_before_sides_relax_J_per_m2": 1.22, "work_to_part_by_PET_MAD_J_per_m2": 0.39, "given_back_as_sides_relax_J_per_m2": {"film": 0.07, "ceramic": 0.33}, "contact_angle_degrees": 138, "metal_surface_energy_J_per_m2": 3.24, "ceramic_surface_energy_mean_of_both_faces_J_per_m2": 1.71, "first_layer_above_highest_ceramic_atom_angstrom": 2.37, "first_layer_to_nearest_ceramic_atom": {"Ru–Be": {"least_angstrom": 2.6, "mean_angstrom": 2.83, "film_atoms": 10, "film_atoms_near_the_least": 7, "near_means_within_angstrom": 0.35}, "Ru–O": {"least_angstrom": 2.31, "mean_angstrom": 2.77, "film_atoms": 10, "film_atoms_near_the_least": 5, "near_means_within_angstrom": 0.35}}, "in_the_top_angstrom_of_a_cell_of_the_bare_face": "2 O and 2 Be", "area_angstrom2": 58.6, "film_principal_strains": [-0.0087, -0.0606], "angle_as_laid_between_film_shortest_in_plane_bond_and_face_shortest_repeat_degrees": 19.8, "k_mesh": [4, 3, 1], "electron_barrier_with_HSE06_edges_eV": 5.46, "ceramic_HSE06_gap_on_its_mesh_eV": 9.63, "barrier_range_over_the_middle_atoms_eV": 0.56, "barrier_definition": "The bulk's HSE06 conduction edge, lined up on the electrostatic potential at the slab's middle atoms, less the slab's r²SCAN+rVV10 Fermi level. The range is the span of those atoms' line-ups. That span is between single sites of a thin, relaxed slab, and isn't the mean's error. In 173 test designs the innermost atoms alone moved the mean by at most about 0.25 eV.", "bulk_HSE06_and_r2SCAN_edges_seconds_on_16_CPUs": 11, "structure_relaxed_by_PET_MAD": {"cell_angstrom": [[-5.373, 4.362, 0.0], [-2.687, -8.725, 0.0], [0.0, 0.0, 27.541]], "elements": ["Be", "Be", "Be", "Be", "Be", "O", "O", "O", "O", "O", "Be", "Be", "Be", "Be", "Be", "O", "O", "O", "O", "O", "Be", "Be", "Be", "Be", "Be", "O", "O", "O", "O", "O", "Be", "Be", "Be", "Be", "Be", "O", "O", "O", "O", "O", "Be", "Be", "Be", "Be", "Be", "O", "O", "O", "O", "O", "Be", "Be", "Be", "Be", "Be", "O", "O", "O", "O", "O", "Be", "Be", "Be", "Be", "Be", "O", "O", "O", "O", "O", "Be", "Be", "Be", "Be", "Be", "O", "O", "O", "O", "O", "Ru", "Ru", "Ru", "Ru", "Ru", "Ru", "Ru", "Ru", "Ru", "Ru", "Ru", "Ru", "Ru", "Ru", "Ru", "Ru", "Ru", "Ru", "Ru", "Ru", "Ru", "Ru", "Ru", "Ru", "Ru", "Ru", "Ru", "Ru", "Ru", "Ru", "Ru", "Ru", "Ru", "Ru", "Ru", "Ru", "Ru", "Ru", "Ru", "Ru"], "positions_angstrom": [[-2.687, -5.204, 5.75], [-2.687, -0.842, 5.75], [-5.374, -0.842, 5.75], [-5.374, 3.52, 5.75], [-5.374, -5.204, 5.75], [-2.688, -2.309, 5.5], [-2.688, 2.053, 5.5], [-5.374, 2.053, 5.5], [-2.688, -6.672, 5.5], [-5.374, -2.309, 5.5], [-4.031, -2.868, 6.079], [-4.031, 1.495, 6.079], [-1.344, -2.868, 6.079], [-4.031, -7.23, 6.079], [-6.717, -2.868, 6.079], [-4.031, -0.152, 6.15], [-6.718, -4.514, 6.15], [-1.344, -0.152, 6.15], [-4.031, -4.514, 6.15], [-6.718, -0.152, 6.15], [-4.03, -4.317, 7.84], [-4.03, 0.046, 7.84], [-1.344, -4.317, 7.84], [-1.344, 0.046, 7.84], [-6.717, -4.317, 7.84], [-4.03, -2.709, 7.819], [-4.03, 1.653, 7.819], [-1.344, -2.709, 7.819], [-4.03, -7.072, 7.819], [-6.717, -2.709, 7.819], [-2.687, -2.176, 8.544], [-5.373, -6.539, 8.544], [-5.373, 2.186, 8.544], [-2.687, -6.539, 8.544], [-5.373, -2.176, 8.544], [-2.687, -0.528, 8.544], [-5.373, -4.891, 8.544], [-5.373, 3.834, 8.544], [-2.687, -4.891, 8.544], [-5.373, -0.528, 8.544], [-2.685, -4.356, 10.119], [-2.69, 0.012, 10.119], [-5.374, 0.007, 10.116], [-2.691, -8.716, 10.126], [-5.372, -4.352, 10.126], [-2.682, -2.722, 10.135], [-2.688, 1.65, 10.148], [-5.371, 1.646, 10.144], [-2.694, -7.081, 10.142], [-5.373, -2.721, 10.136], [-4.026, -2.165, 10.822], [-4.031, 2.216, 10.841], [-1.344, -2.16, 10.832], [-4.033, -6.517, 10.842], [-6.72, -2.17, 10.828], [-4.031, -0.538, 10.844], [-6.716, -4.883, 10.875], [-1.35, -0.534, 10.864], [-4.025, -4.892, 10.875], [-6.716, -0.54, 10.855], [-4.019, -5.039, 12.545], [-4.025, -0.694, 12.5], [-6.706, -0.711, 12.51], [-1.369, -0.682, 12.532], [-6.726, -5.022, 12.552], [-4.01, -2.338, 12.498], [-4.04, 2.059, 12.528], [-1.342, -2.336, 12.521], [-4.039, -6.67, 12.552], [-6.728, -2.346, 12.511], [-2.676, -2.973, 13.087], [-2.702, 1.439, 13.112], [-5.367, 1.382, 13.067], [-2.706, -7.31, 13.12], [-5.368, -2.914, 13.101], [-2.726, -0.099, 13.179], [-5.345, -4.457, 13.222], [-5.41, 4.231, 13.207], [-2.65, -4.518, 13.214], [-5.367, -0.176, 13.173], [-8.203, 2.252, 15.648], [-5.784, 1.391, 15.667], [-8.706, 4.841, 15.565], [-7.72, -0.341, 15.505], [-5.267, -1.202, 15.526], [-9.538, -2.133, 15.635], [-7.131, -2.956, 15.648], [-10.152, 0.504, 15.531], [-8.969, -4.744, 15.619], [-6.593, -5.652, 15.659], [-9.69, 1.955, 17.66], [-7.263, 1.067, 17.726], [-4.818, 0.203, 17.717], [-9.126, -0.65, 17.706], [-6.714, -1.508, 17.67], [-11.008, -2.42, 17.717], [-8.589, -3.276, 17.74], [-6.165, -4.158, 17.745], [-7.776, 3.704, 17.727], [-8.057, -5.9, 17.737], [-8.208, 2.25, 19.913], [-5.79, 1.377, 19.913], [-8.745, 4.867, 19.913], [-7.671, -0.368, 19.913], [-5.253, -1.24, 19.913], [-9.551, -2.113, 19.913], [-7.133, -2.985, 19.913], [-10.089, 0.505, 19.913], [-9.014, -4.73, 19.913], [-6.596, -5.603, 19.913], [-9.641, 1.959, 22.04], [-7.223, 1.086, 22.04], [-4.805, 0.214, 22.04], [-9.104, -0.659, 22.04], [-6.686, -1.531, 22.04], [-10.984, -2.404, 22.04], [-8.566, -3.276, 22.04], [-6.148, -4.149, 22.04], [-7.76, 3.704, 22.04], [-8.029, -5.894, 22.04]]}, "structure_relaxed_by_DFT": {"cell_angstrom": [[-5.373, 4.362, 0.0], [-2.687, -8.725, 0.0], [0.0, 0.0, 27.541]], "elements": ["Be", "Be", "Be", "Be", "Be", "O", "O", "O", "O", "O", "Be", "Be", "Be", "Be", "Be", "O", "O", "O", "O", "O", "Be", "Be", "Be", "Be", "Be", "O", "O", "O", "O", "O", "Be", "Be", "Be", "Be", "Be", "O", "O", "O", "O", "O", "Be", "Be", "Be", "Be", "Be", "O", "O", "O", "O", "O", "Be", "Be", "Be", "Be", "Be", "O", "O", "O", "O", "O", "Be", "Be", "Be", "Be", "Be", "O", "O", "O", "O", "O", "Be", "Be", "Be", "Be", "Be", "O", "O", "O", "O", "O", "Ru", "Ru", "Ru", "Ru", "Ru", "Ru", "Ru", "Ru", "Ru", "Ru", "Ru", "Ru", "Ru", "Ru", "Ru", "Ru", "Ru", "Ru", "Ru", "Ru", "Ru", "Ru", "Ru", "Ru", "Ru", "Ru", "Ru", "Ru", "Ru", "Ru", "Ru", "Ru", "Ru", "Ru", "Ru", "Ru", "Ru", "Ru", "Ru", "Ru"], "positions_angstrom": [[-2.687, -5.204, 5.75], [-2.687, -0.842, 5.75], [-5.374, -0.842, 5.75], [-5.374, 3.52, 5.75], [-5.374, -5.204, 5.75], [-2.688, -2.309, 5.5], [-2.688, 2.053, 5.5], [-5.374, 2.053, 5.5], [-2.688, -6.672, 5.5], [-5.374, -2.309, 5.5], [-4.031, -2.868, 6.079], [-4.031, 1.495, 6.079], [-1.344, -2.868, 6.079], [-4.031, -7.23, 6.079], [-6.717, -2.868, 6.079], [-4.031, -0.152, 6.15], [-6.718, -4.514, 6.15], [-1.344, -0.152, 6.15], [-4.031, -4.514, 6.15], [-6.718, -0.152, 6.15], [-4.03, -4.317, 7.84], [-4.03, 0.046, 7.84], [-1.344, -4.317, 7.84], [-1.344, 0.046, 7.84], [-6.717, -4.317, 7.84], [-4.03, -2.709, 7.819], [-4.03, 1.653, 7.819], [-1.344, -2.709, 7.819], [-4.03, -7.072, 7.819], [-6.717, -2.709, 7.819], [-2.687, -2.176, 8.544], [-5.373, -6.539, 8.544], [-5.373, 2.186, 8.544], [-2.687, -6.539, 8.544], [-5.373, -2.176, 8.544], [-2.687, -0.528, 8.544], [-5.373, -4.891, 8.544], [-5.373, 3.834, 8.544], [-2.687, -4.891, 8.544], [-5.373, -0.528, 8.544], [-2.686, -4.355, 10.132], [-2.691, 0.012, 10.132], [-5.374, 0.008, 10.131], [-2.694, -8.713, 10.137], [-5.373, -4.35, 10.137], [-2.685, -2.718, 10.124], [-2.69, 1.654, 10.136], [-5.373, 1.65, 10.133], [-2.696, -7.076, 10.131], [-5.374, -2.716, 10.128], [-4.026, -2.171, 10.834], [-4.033, 2.212, 10.843], [-1.347, -2.165, 10.839], [-4.034, -6.521, 10.845], [-6.722, -2.175, 10.836], [-4.031, -0.536, 10.844], [-6.719, -4.877, 10.866], [-1.352, -0.529, 10.858], [-4.028, -4.887, 10.866], [-6.719, -0.538, 10.85], [-4.022, -5.042, 12.551], [-4.031, -0.697, 12.52], [-6.709, -0.71, 12.522], [-1.371, -0.688, 12.542], [-6.732, -5.023, 12.556], [-4.014, -2.346, 12.489], [-4.039, 2.053, 12.502], [-1.347, -2.342, 12.495], [-4.04, -6.68, 12.52], [-6.731, -2.353, 12.495], [-2.674, -2.965, 13.12], [-2.702, 1.442, 13.099], [-5.368, 1.397, 13.069], [-2.711, -7.303, 13.136], [-5.374, -2.92, 13.099], [-2.725, -0.095, 13.171], [-5.354, -4.464, 13.202], [-5.414, 4.231, 13.194], [-2.656, -4.517, 13.196], [-5.371, -0.162, 13.155], [-8.192, 2.25, 15.628], [-5.781, 1.378, 15.64], [-8.694, 4.836, 15.529], [-7.706, -0.346, 15.478], [-5.255, -1.208, 15.53], [-9.523, -2.132, 15.613], [-7.127, -2.943, 15.632], [-10.135, 0.501, 15.527], [-8.959, -4.743, 15.565], [-6.582, -5.647, 15.62], [-9.672, 1.956, 17.646], [-7.257, 1.086, 17.707], [-4.823, 0.21, 17.705], [-9.123, -0.668, 17.689], [-6.707, -1.531, 17.662], [-11.002, -2.413, 17.679], [-8.586, -3.267, 17.702], [-6.17, -4.153, 17.72], [-7.774, 3.693, 17.698], [-8.047, -5.916, 17.677], [-8.2, 2.254, 19.858], [-5.782, 1.381, 19.858], [-8.738, 4.871, 19.858], [-7.663, -0.364, 19.858], [-5.245, -1.236, 19.858], [-9.544, -2.109, 19.858], [-7.126, -2.981, 19.858], [-10.081, 0.509, 19.858], [-9.006, -4.726, 19.858], [-6.588, -5.599, 19.858], [-9.633, 1.963, 21.986], [-7.215, 1.09, 21.986], [-4.797, 0.218, 21.986], [-9.096, -0.655, 21.986], [-6.678, -1.527, 21.986], [-10.977, -2.4, 21.986], [-8.559, -3.272, 21.986], [-6.141, -4.145, 21.986], [-7.753, 3.708, 21.986], [-8.021, -5.89, 21.986]]}, "run_times": ["search of a film's placings with PET-MAD (120 atoms): 70 s on 16 vCPUs (AMD EPYC).", "r²SCAN+rVV10 relaxation of a slab, 5 runs (40 to 120 atoms): 51 to 435 s each on 16 vCPUs (AMD EPYC, Intel Xeon).", "r²SCAN+rVV10 levels of a slab (120 atoms): 61 s on 16 vCPUs (Intel Xeon)."]}